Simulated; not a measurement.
{"formula": "CuScTiS4", "space_group": "Imma", "property": "Seebeck coefficient against doping and temperature", "of": {"carriers": "electrons"}, "method": {"name": "Boltzmann equation at a constant relaxation time, on HSE06's bands with spin–orbit coupling, as our own script fitted them to its levels and r²SCAN's", "program": "The DFT code and BoltzTraP2 26.3.1", "known_error": "In our tests on five undoped semimetals at 300 K, it had the wrong sign in two, and missed the measured coefficients by 8 to 79 μV/K, while it gave another, Fe₂VAl, a false gap of about 1 eV. In later tests with the DFT code on ScAs and WSi₂, whose bands overlap by over 1 eV, it had the right signs, and missed their small coefficients by up to 7 μV/K. In our tests on 16 doped crystals with gaps under 1 eV in r²SCAN, it missed 66 measured coefficients by 20 μV/K in the median, and nine in ten by under 70."}, "notes": ["BoltzTraP2 interpolated the bands from 180 k-points that symmetry leaves distinct, and misses further points near the edges by about 3 meV.", "The undoped values hang on the gap, and the coefficient above all on the assumption that electrons and holes have the same relaxation time. At 300 K they hold only for a perfect crystal, since a real one's defects can outnumber so few carriers.", "Each mass is that of one parabolic band with as many electrons and the same conductivity or Seebeck coefficient. Those are of the electrons alone, and count the undoped crystal's own among them.", "The values without an axis are for grains of all orientations side by side.", "While one sign of carrier conducts, the coefficient depends on how the relaxation time changes with energy, and not on its length. The second set of values has scattering in proportion to the density of states, which in doped crystals missed measurements by more, nearly always falling short, and sometimes had the wrong sign.", "Doping only moves the Fermi level in the static crystal's bands, which is crude at 10²¹ per cm³. Phonon drag and polarons are left out, and whether the crystal can be so doped or so heated isn't calculated.", "The remaining notes are on the crystal's structure and ground state.", "r²SCAN puts Cu's and Ag's filled d levels too high, so such a compound's gap is typically 0.6 to 1.1 eV too narrow, and can close."], "caution": "Some of these results are doubtful; see the notes after them.", "structure": {"cell": {"a": 7.133, "b": 7.26, "c": 10.209}, "sites": [["Cu", "4e", 0, 0.25, 0.6242], ["Sc", "4a", 0, 0, 0], ["Ti", "4c", 0.25, 0.25, 0.25], ["S", "8h", 0, 0.015, 0.2517], ["S", "8i", 0.2489, 0.25, 0.0122]], "relaxed_in": "r²SCAN", "starting_structure": "a calculated one from the Alexandria database"}, "values": {"net_doping_per_cm3": [1e+18, 1e+19, 1e+20, 1e+21], "seebeck_coefficient_microvolt_per_K": {"300 K": [-347, -170, -69, -38], "600 K": [-105, -272, -144, -75], "900 K": [43, -143, -208, -106]}, "seebeck_coefficient_with_scattering_by_density_of_states_microvolt_per_K": {"300 K": [-279, -108, -10, -9], "600 K": [-112, -182, -42, -11], "900 K": [9, -96, -82, -15]}, "seebeck_coefficient_by_axis_microvolt_per_K": {"a": {"300 K": [-330, -166, -83, -41], "600 K": [-61, -286, -169, -81], "900 K": [21, -166, -233, -112]}, "b": {"300 K": [-367, -181, -66, -26], "600 K": [-212, -275, -134, -51], "900 K": [-14, -179, -188, -75]}, "c": {"300 K": [-349, -161, -45, -56], "600 K": [-47, -238, -102, -105], "900 K": [159, -33, -170, -144]}}, "conductivity_over_relaxation_time_1e18_per_ohm_m_s": {"300 K": [0.079, 0.72, 4.9, 31], "600 K": [0.14, 0.58, 4.6, 30], "900 K": [0.71, 0.81, 4.1, 28]}, "conductivity_over_relaxation_time_by_axis_1e18_per_ohm_m_s": {"a": {"300 K": [0.1, 0.82, 6.4, 56], "600 K": [0.19, 0.73, 6.3, 54], "900 K": [1.0, 1.1, 6.1, 51]}, "b": {"300 K": [0.081, 0.79, 5.6, 28], "600 K": [0.13, 0.65, 5.0, 26], "900 K": [0.64, 0.8, 4.3, 23]}, "c": {"300 K": [0.058, 0.54, 2.8, 9.3], "600 K": [0.097, 0.38, 2.3, 10], "900 K": [0.5, 0.5, 1.9, 11]}}, "undoped_seebeck_coefficient_microvolt_per_K": {"300 K": 169, "600 K": 93, "900 K": 67}, "undoped_seebeck_coefficient_with_scattering_by_density_of_states_microvolt_per_K": {"300 K": 5, "600 K": 37, "900 K": 24}, "undoped_seebeck_coefficient_by_axis_microvolt_per_K": {"a": {"300 K": 276, "600 K": 137, "900 K": 45}, "b": {"300 K": -27, "600 K": -34, "900 K": 11}, "c": {"300 K": 153, "600 K": 150, "900 K": 180}}, "undoped_conductivity_over_relaxation_time_1e18_per_ohm_m_s": {"300 K": 0.0022, "600 K": 0.14, "900 K": 0.72}, "undoped_conductivity_over_relaxation_time_by_axis_1e18_per_ohm_m_s": {"a": {"300 K": 0.0033, "600 K": 0.2, "900 K": 1.0}, "b": {"300 K": 0.0017, "600 K": 0.11, "900 K": 0.63}, "c": {"300 K": 0.0015, "600 K": 0.097, "900 K": 0.52}}, "undoped_carriers_of_each_sign_per_cm3": {"300 K": 1.1e+16, "600 K": 9.4e+17, "900 K": 6.7e+18}, "fermi_level_above_the_conduction_band_bottom_eV": {"300 K": [-0.04, 0.03, 0.17, 0.42], "600 K": [-0.13, -0.03, 0.14, 0.4], "900 K": [-0.14, -0.09, 0.09, 0.38]}, "conductivity_mass_in_electron_masses": {"300 K": [0.35, 0.39, 0.57, 0.9], "600 K": [0.47, 0.49, 0.62, 0.93], "900 K": [0.61, 0.61, 0.7, 0.99]}, "seebeck_mass_in_electron_masses": {"300 K": [0.32, 0.34, 0.51, 1.3], "600 K": [0.43, 0.45, 0.62, 1.3], "900 K": [0.62, 0.63, 0.77, 1.3]}, "highest_power_factor_over_relaxation_time_1e10_W_per_m_K2_s": {"300 K": 4.8, "600 K": 17, "900 K": 32}, "doping_at_that_power_factor_per_cm3": {"300 K": 5e+20, "600 K": 1e+21, "900 K": 1e+21}, "seebeck_coefficient_at_that_power_factor_microvolt_per_K": {"300 K": -51, "600 K": -76, "900 K": -106}, "with_a_coefficient_of_at_least_100_microvolt_per_K": {"highest_power_factor_over_relaxation_time_1e10_W_per_m_K2_s": {"300 K": 2.2, "600 K": 15}, "doping_at_that_power_factor_per_cm3": {"300 K": 2e+19, "600 K": 4e+20}, "seebeck_coefficient_at_that_power_factor_microvolt_per_K": {"300 K": -132, "600 K": -101}}, "gap_of_these_bands_eV": 0.34}, "ground_state": {"method": "r²SCAN", "program": "dft", "energy_above_hull_meV_per_atom": 0, "magnetic_order": "none"}, "notes_on_the_results": {"notes": ["The bands are r²SCAN's, corrected by a fit to HSE06's own levels at 60 k-points. Near the edges the fit misses a point that is left out of it by about 21 meV, on average.", "The bands have a gap of 0.34 eV, against an overlap of 0.07 eV in r²SCAN with spin–orbit coupling. HSE06 was made self-consistent on a thin k-mesh, which can widen a narrow gap by about 0.05 eV.", "Within 0.3 eV of their bottom, the conduction bands have minima at Γ (one valley). Near the valence band's top the fit misses one of HSE06's own levels by 36 meV.", "If the real crystal has a gap, even HSE06 may leave it too narrow or closed, since the structure was relaxed without one, which can move the bonds that set it.", "The undoped crystal's own electrons and holes change the coefficient by 10 μV/K or more up to 10¹⁹ per cm³ at 600 K and up to 10¹⁹ at 900 K, and the second set's often at heavier doping and lower temperature too. Those values, of which some even have their sign reversed, hang on the gap, and on giving electrons and holes the same relaxation time.", "The highest power factor is sought among the dopings of 10¹⁷ to 10²¹ per cm³ that give the coefficient the carriers' own sign, and leave the Fermi level within 0.5 eV of the gap. At 900 K it is still rising at one of those limits. At 300 and 600 K its coefficient is under 100 μV/K in size, so the carriers' own conduction of heat would leave a poor thermoelectric."]}, "run_times": {"this_property": ["r²SCAN+SOC single point with band energies, 7 runs (14 atoms, 192 k-points): from 14 s (bands at 4 k-points) to 83 s (bands at 30 k-points) on 16 vCPUs, summing to 4.5 min.", "Gaussian-process model of a hybrid's correction to the bands, 5 runs: 2 to 3 s each on 4 vCPUs (AMD EPYC), summing to 11 s.", "HSE06+SOC single point with band energies, 4 runs (14 atoms, 16 k-points, light settings): from 90 s to 4.3 min (both of those: bands at 12 k-points) on 16 vCPUs, summing to 9.6 min.", "BoltzTraP2, band interpolation and Boltzmann transport (14 atoms, 8 bands, 180 irreducible k-points): 11 s on 4 vCPUs (AMD EPYC).", "BoltzTraP2, band interpolation and search for valleys (14 atoms, 8 bands, 180 irreducible k-points): 9 s on 4 vCPUs (AMD EPYC).", "Together these used 3.8 vCPU-hours."]}}